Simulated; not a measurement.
{"formula": "Ba2NiTeO6", "space_group": "R-3m", "property": "surface energy and band edges", "of": {"face": "(1 0 -1 4)", "termination": "half a plane of Ba, with O at 0.15 Å beneath it as cut"}, "method": {"name": "r²SCAN+U (U = 2.4 eV on Ni) on a slab, with HSE06 for the band edges that are marked so", "program": "dft", "known_error": "Magnets with a gap are untested, and on ten faces of other crystals ionisation energies were on average 0.8 eV too low in r²SCAN and 0.4 eV off in HSE06, and up to 1.7 and 1.1 too low. No slab in those tests had a U."}, "notes": ["The slab was started in the crystal's magnetic order, and no other was tried at the face.", "The band edges are the crystal's own, and leave out the face's states in the gap.", "The moments are sizes, for each element's outermost atoms, however deep those lie. Each is within a sphere whose radius is about 0.4 of its atom's shortest bond, so a change in that bond at the face changes the value by that alone.", "The cut leaves half of one plane on each side, and a face that ends in a whole plane can have very different values.", "The cut breaks 29.5 Ba–O (2.85 to 3.10 Å) and 5.9 Ni–O (2.03 Å) bonds per nm², for the two new faces together.", "With a U, the d or f electrons at a face may have several states, and no other was sought.", "The slab is bare and stoichiometric. A learned potential (PET-OMat) chose its cut and starting positions, from which r²SCAN+U relaxed it, with its middle held. A reconstruction may have been missed.", "The values leave out spin–orbit coupling.", "The remaining notes are on the crystal's structure and ground state.", "In our tests on oxides of divalent Mn or Ni, the gap in r²SCAN with a U was mostly too narrow, by up to 1.8 eV.", "r²SCAN+U can choose the wrong magnetic order, or give one to a crystal that really has none."], "values": {"surface_energy_J_per_m2": 1.11, "ionisation_energy_eV": 4.73, "electron_affinity_eV": 1.41, "ionisation_energy_hse06_eV": 5.37, "electron_affinity_hse06_eV": 1.07, "gap_at_face_eV": 2.97, "empty_surface_states_below_conduction_bottom_eV": 0.34, "tensile_surface_stress_averaged_over_directions_N_per_m": 0.8, "outer_atoms_move_out_from_slab_middle_A": {"Ba": -0.25}, "moment_within_spheres_of_topmost_atoms_μB": {"Ni": 1.53}, "their_moment_within_spheres_in_the_crystal_μB": {"Ni": 1.68}}, "structure": {"cell": {"a": 5.815, "c": 28.67}, "sites": [["Ba", "6c", 0, 0, 0.126], ["Ba", "6c", 0, 0, 0.2841], ["Ni", "6c", 0, 0, 0.4062], ["Te", "3a", 0, 0, 0], ["Te", "3b", 0, 0, 0.5], ["O", "18h", 0.1524, 0.8476, 0.4591], ["O", "18h", 0.1557, 0.8443, 0.0391]], "relaxed_in": "r²SCAN+U (U = 2.4 eV on Ni)", "starting_structure": "a measured one from the Crystallography Open Database", "slab": {"atoms": 200, "thickness_A": 20.6, "surface_cell": {"a": 11.63, "b": 13.05, "gamma": 63.5}}}, "ground_state": {"method": "r²SCAN+U", "program": "dft", "energy_above_hull_meV_per_atom": 0, "magnetic_order": "antiferromagnetic"}, "notes_on_the_results": {"notes": ["Another cut of this face gives 1.14 J/m²."]}, "run_times": {"this_property": ["The learned potential PET-OMat, first guess at the structure, which DFT may not use (40 atoms): 9 s on 4 vCPUs (Intel Xeon).", "The learned potential PET-OMat, screening and relaxations of candidate slabs, 8 runs: from 9 s (at most 96 atoms) to 21 min (at most 200 atoms, 8 faces) on 16 vCPUs, summing to 37 min.", "r²SCAN+U relaxation in a fixed cell, 7 runs (spin-polarised, cell with vacuum): from 4.9 min (120 atoms, 4 k-points, 7 steps) to 20 min (200 atoms, 4 k-points, 8 steps) on 16 vCPUs (AMD EPYC), summing to 58 min.", "r²SCAN+U relaxation in a fixed cell (200 atoms, 4 k-points, spin-polarised, cell with vacuum, 8 steps): 8.1 min on 32 vCPUs (AMD EPYC).", "r²SCAN+U single point, 21 runs (spin-polarised): from 25 s (40 atoms, 24 k-points) to 13 min (120 atoms, 8 k-points, cell with vacuum) on 16 vCPUs (AMD EPYC), summing to 82 min.", "r²SCAN+U single point, 4 runs (spin-polarised, cell with vacuum): from 6.1 min (240 atoms, 4 k-points) to 91 min (120 atoms, 50 k-points) on 32 vCPUs, summing to 2.5 h.", "r²SCAN+U single point with band energies, 4 runs (spin-polarised): from 17 s (40 atoms, 12 k-points, bands at 1 k-point) to 21 min (200 atoms, 4 k-points, bands at 14 k-points, cell with vacuum) on 16 vCPUs, summing to 60 min.", "r²SCAN+U single point with band energies (240 atoms, 4 k-points, bands at 10 k-points, spin-polarised, cell with vacuum): 11 min on 32 vCPUs (AMD EPYC).", "HSE06 single point with band energies (40 atoms, 12 k-points, bands at 2 k-points, spin-polarised): 64 s on 32 vCPUs (AMD EPYC).", "HSE06 single point, out of memory, 2 runs (spin-polarised, cell with vacuum): 30 s (160 atoms, 2 k-points) and 1.9 min (120 atoms, 4 k-points) on 16 vCPUs (AMD EPYC).", "HSE06 single point, 2 runs (120 atoms, 2 k-points, spin-polarised, cell with vacuum): 5.0 to 6.7 h each on 32 vCPUs (Intel Xeon).", "Together these used 525 vCPU-hours.", "These runs were for 7 cuts of its faces together."]}}